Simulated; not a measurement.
{"formula": "SnSeS", "space_group": "C2/m", "property": "relaxed structure and formation energy", "method": {"name": "r²SCAN+rVV10", "program": "dft", "known_error": "On layered crystals in our tests, it missed measured formation enthalpies by 0.08 eV per atom and volumes by 1.9% on average. Its competing phases and elements may have used one too. Put on one zero, their energies agreed within 0.13 meV per atom in nine of ten, but about one magnetic run in fifty ended in another state."}, "notes": ["A learned potential took the relaxation's first steps, and DFT finished it. No distortion of lower symmetry was looked for, except any that an order of spins or orbitals brings, so the crystal may be unstable against one.", "The values with spin–orbit coupling rest on a further run, with no atom moved. All the others leave it out.", "The hull is built from a list of measured and predicted phases of these elements, in the same method. Most of those were relaxed by a learned potential and then loosely by DFT, which in a few left the potential's cell as it was.", "The formation energy is relative to grey Sn, trigonal Se and orthorhombic S₈."], "caution": "Some of these results are doubtful; see the notes after them.", "values": {"formation_energy_eV_per_atom": -0.474, "energy_above_hull_meV_per_atom": 9, "cohesive_energy_eV_per_atom": 3.56, "band_gap_eV": 0.77, "gap_is_direct": false, "least_direct_gap_eV": 0.99, "density_g_per_cm3": 5.07, "volume_Å3_per_atom": 25.07, "magnetic_order": "none", "formation_energy_with_spin_orbit_eV_per_atom": -0.469, "band_gap_with_spin_orbit_eV": 0.77, "least_direct_gap_with_spin_orbit_eV": 0.95, "dimensions_of_bonding": 2, "is_polar": false, "nearest_neighbours_Å": {"Sn–S": 2.57, "Sn–Se": 2.7}, "neighbours": {"Sn": "3 S (1 at 2.57 and 2 at 2.59 Å) and 3 Se at 2.70 Å [SnS₃Se₃ octahedron]", "Se": "3 Sn at 2.70 Å", "S": "3 Sn (1 at 2.57 and 2 at 2.59 Å)"}, "shortest_distances_of_other_pairs_Å": {"Sn–Sn": 3.7}, "lowest_mixture_of_other_formulas": [{"formula": "SnS2", "space_group": "P-3m1", "share_of_atoms": 0.5, "formation_energy_eV_per_atom": -0.521, "structure_is_from": "the Materials Project"}, {"formula": "SnSe2", "space_group": "P-3m1", "share_of_atoms": 0.5, "formation_energy_eV_per_atom": -0.443, "structure_is_from": "the Materials Project"}], "energy_above_that_mixture_meV_per_atom": 9}, "measured": ["Measured on SnSSe (alloy, P-3m1): band gap 1.59 eV (nanostructure, diffuse reflectance)."], "structure": {"cell": {"a": 12.623, "b": 3.747, "c": 6.472, "beta": 100.68}, "sites": [["Sn", "4i", 0.2507, 0, 0.2469], ["Se", "4i", 0.3785, 0, 0.6308], ["S", "4i", 0.1337, 0, 0.876]], "relaxed_in": "r²SCAN+rVV10", "before_relaxation": {"source": "a calculated one from the Alexandria database", "space_group": "C2/m", "cell": {"a": 13.938, "b": 3.786, "c": 6.548, "beta": 98.11}, "sites": [["Sn", "4i", 0.2502, 0, 0.2464], ["Se", "4i", 0.3673, 0, 0.6183], ["S", "4i", 0.1446, 0, 0.8858]]}}, "notes_on_the_results": {"notes": ["Through its 3 Se and 3 S, Sn shares edges with 6 Sn.", "The strongest bonds, judged by their lengths, form layers, and the shortest contact between those is Se–Se at 3.77 Å.", "Another structure of this formula, one from OQMD in space group Pmn2_1, lies 4 meV per atom below the crystal, which counts as a tie, and has nearly the same volume.", "No moments survive from a start with parallel spins.", "The band gap is indirect, from the zone-boundary point k = (1, 0, −0.5) to the zone-boundary point k = (1, 0, 0). The least direct gap lies at a point near k = (1, 0, −0.06). Here k is in the reciprocal axes of the conventional cell.", "At its size, the gap in r²SCAN+rVV10 is typically 20 to 40% too narrow, by our tests, and can be under half the real one."]}, "run_times": {"relaxation_and_ground_state": ["The learned potential PET-MAD, first guess at the structure, which DFT may not use (6 atoms): 12 s on 4 vCPUs (Intel Xeon).", "r²SCAN+rVV10 single point, 2 runs (6 atoms): 7 s (80 k-points) and 9 s (72 k-points, spin-polarised) on 4 vCPUs (AMD EPYC).", "r²SCAN+rVV10 relaxation, 2 runs (6 atoms): 10 s (270 k-points, 4 steps) and 11 s (128 k-points, 8 steps) on 16 vCPUs (AMD EPYC).", "r²SCAN+rVV10 single point with band energies (6 atoms, 160 k-points, bands at 234 k-points): 10 s on 16 vCPUs (AMD EPYC).", "r²SCAN+rVV10 single point with band energies, 2 runs (6 atoms, 160 k-points): 8 s (bands at 21 k-points) and 10 s (bands at 11 k-points) on 4 vCPUs (AMD EPYC).", "r²SCAN+rVV10+SOC single point with band energies (6 atoms, 80 k-points, bands at 12 k-points): 8 s on 16 vCPUs (AMD EPYC).", "Together these used 13 vCPU-minutes."]}}